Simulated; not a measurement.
{"formula": "Ba2MgTe3O12", "space_group": "R-3m", "property": "effective masses", "method": {"name": "r²SCAN without spin–orbit coupling or phonons, as the bare bands' conductivity masses, averaged over each edge's carriers at 300 K", "program": "The DFT code and BoltzTraP2 26.3.1", "known_error": "In our tests against HSE06 with spin–orbit coupling, r²SCAN's mean masses were 8% off for the electrons of 12 semiconductors and 13% off for the holes of nine, which were mostly too light."}, "notes": ["A carrier's mass is the harmonic mean over directions.", "The distance to the next band is the least at one k-point, among the states within 0.1 eV of the edge.", "Coordinates of k are in the reciprocal axes of the conventional cell.", "The remaining notes are on the crystal's structure and ground state.", "The gap in r²SCAN is typically 20 to 30% too narrow, by our tests."], "structure": {"cell": {"a": 7.28, "c": 17.138}, "sites": [["Ba", "6c", 0, 0, 0.3505], ["Mg", "3a", 0, 0, 0], ["Te", "9d", 0.5, 0, 0.5], ["O", "18h", 0.1307, 0.8693, 0.1916], ["O", "18h", 0.1389, 0.8611, 0.9392]], "relaxed_in": "r²SCAN", "starting_structure": "a calculated one from the Alexandria database"}, "values": {"electron_mass_mₑ": 0.41, "electron_masses_by_direction_mₑ": {"in the ab plane": 0.44, "along c": 0.37}, "electron_density_of_states_mass_mₑ": 0.4, "effective_density_of_conduction_states_at_300_K_per_cm3": 6.4e+18, "conduction_bottom_at": "Γ", "distance_to_the_next_conduction_band_eV": 2.73, "hole_mass_mₑ": 2.9, "hole_masses_by_direction_mₑ": {"in the ab plane": 4.9, "along c": 1.6}, "hole_density_of_states_mass_mₑ": 8.5, "effective_density_of_valence_states_at_300_K_per_cm3": 6.2e+20, "valence_top_at": "near k = (0.21, 0, 1.3)", "distance_to_the_next_valence_band_eV": 0.0}, "ground_state": {"method": "r²SCAN", "program": "dft", "energy_above_hull_meV_per_atom": 55, "magnetic_order": "none"}, "run_times": {"this_property": ["r²SCAN single point with band energies, 2 runs (18 atoms, 50 k-points): 11 s (bands at 1 k-point) and 17 s (bands at 32 k-points) on 4 vCPUs (AMD EPYC).", "r²SCAN single point with band energies, 5 runs (18 atoms, 50 k-points): from 11 s (bands at 67 k-points) to 26 s (bands at 320 k-points) on 16 vCPUs (AMD EPYC), summing to 93 s.", "BoltzTraP2, band interpolation and Boltzmann transport (18 atoms, 4 bands, 514 irreducible k-points): 17 s on 4 vCPUs (AMD EPYC).", "Together these used 28 vCPU-minutes."]}}